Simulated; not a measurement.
{"material": "amorphous Ta₅₇Ti₃₃Si₁₀ oxide", "family": "optical oxide films and glasses", "design": {"base": "Ta", "second": "Ti", "second_percent": 33, "third": "Si", "third_percent": 10, "fourth": null, "fourth_percent": 0}, "nominal_atomic_percent": {"O": 69.56, "Si": 3.04, "Ta": 17.35, "Ti": 10.05}, "method": "One cell of this glass, which learned potentials quenched from the melt and DFT then relaxed. One cell's values scatter about the glass's. Springs kept the hot anions from pairing. So fast a quench leaves more disorder than a real glass has, and the composition may really crystallise or unmix. VASP then calculated the cells in r²SCAN+rVV10 at one k-point, without spin. A cell counts as relaxed if no force is over 0.15 eV/Å. A learned potential proposes how the ions follow a strain or a field, and directions in which it slides are pinned. That can leave one cell's modulus a fifth too high. The moduli are Voigt's averages, an upper bound. Neighbours are counted within 1.32 times the cation's usual distance to its three nearest anions, and their means are over the cations. The mean bond length averages each kind of bond's median. The formation energy is from the elements' crystals and molecules, whose runs had their own cutoff and k-meshes, with no correction. The electrons' responses are plain r²SCAN's. The spectrum is of independent electrons on a finer mesh, with the empty bands raised by HSE06's shift. Tauc's line is fitted where α is 30,000 to 200,000 per cm, and no gap is given where it ends well below the cells' lowest transitions. The index is at 633 nm, from ε∞ in a finite field, with that spectrum's dispersion.", "check_against_measurements": {"summary": "Against measurements on dense films and bulk glasses of oxides and oxynitrides, this method's mean error, and its root-mean-square error in a change, were: density 1% low and 5% (45 cases); Young's modulus 18% low and 21% (29 cases); index 1% high and 3% (34 cases); dielectric constant κ 3% low and 37% (76 cases); Tauc gap 13% low and 23% (31 cases, and 1 with no value). Over amorphous materials of all sorts, they were 1% high and 2% for 50 bond lengths, and 1% high and 13% for 53 coordination numbers. No formation energy or thermal conductivity was compared.", "properties": {"density": {"bar": "met", "least_change_taken_as_resolved": "12%"}, "Young's modulus": {"bar": "missed, with an error in a change of 21% (23% among films), against a bar of 11% and 64% for predicting no change", "least_change_taken_as_resolved": "26%"}, "refractive index": {"bar": "missed, with an error in a change of 4.1% among films, against a bar of 3.5% and 19% for predicting no change", "least_change_taken_as_resolved": "7%"}, "dielectric constant κ": {"bar": "missed, with an error in a change of 37% (45% among films), against a bar of 15% and 90% for predicting no change", "least_change_taken_as_resolved": "57%"}, "Tauc gap": {"bar": "missed, with an error in a change of 23%, against a bar of 9% and 39% for predicting no change", "least_change_taken_as_resolved": "26%"}, "mean bond length": {"bar": "missed, with an error in a change of 2.7% among films, against a bar of 2% and 22% for predicting no change", "least_change_taken_as_resolved": "4%"}, "mean coordination number": {"bar": "missed, with an error in a change of 13% (15% among films), against a bar of 10% and 69% for predicting no change", "least_change_taken_as_resolved": "17%"}}}, "atoms_in_the_cell": {"O": 71, "Si": 3, "Ta": 18, "Ti": 10}, "density_g_per_cm3": 5.875, "youngs_modulus_gpa": 77.762, "mean_coordination": 5.226, "mean_bond_length_angstrom": 1.899, "formation_energy_ev_per_atom": -3.069, "static_dielectric_constant": 15.279, "refractive_index": 2.074, "tauc_gap_ev": 4.472, "bulk_modulus_gpa": 54.114, "shear_modulus_gpa": 30.846, "electronic_dielectric_constant": 4.116, "hse06_gap_between_levels_at_gamma_ev": 4.442, "failures": [], "structure_from_the_learned_potential": {"cubic_cell_side_angstrom": 11.218, "positions_angstrom": {"O": [[7.568, 2.653, 6.575], [6.765, 9.537, 8.712], [0.383, 3.901, 9.597], [10.866, 8.796, 11.086], [9.159, 9.085, 9.161], [5.832, 5.868, 0.356], [1.629, 6.442, 10.216], [2.922, 3.127, 8.574], [4.858, 7.696, 9.218], [11.023, 5.724, 5.321], [4.213, 10.275, 8.775], [5.616, 10.255, 3.635], [10.532, 10.813, 4.396], [10.121, 1.8, 2.638], [4.676, 2.64, 6.25], [3.642, 7.861, 3.368], [4.034, 5.506, 9.86], [8.219, 9.542, 3.425], [2.227, 6.631, 5.119], [6.392, 2.457, 3.825], [4.31, 1.66, 2.106], [7.618, 7.14, 9.758], [6.159, 8.069, 2.147], [9.84, 6.72, 8.802], [1.326, 9.943, 9.342], [5.604, 9.522, 10.985], [2.479, 0.83, 8.216], [0.892, 8.726, 4.328], [10.835, 1.76, 7.91], [5.466, 1.828, 8.688], [1.577, 6.033, 2.744], [8.038, 9.336, 6.547], [0.818, 1.259, 10.268], [1.561, 1.834, 1.999], [2.385, 4.335, 0.429], [0.601, 3.406, 3.851], [1.308, 3.389, 6.501], [2.501, 10.788, 3.516], [10.164, 2.235, 5.456], [5.258, 8.714, 5.521], [7.572, 5.951, 2.629], [8.553, 0.572, 7.804], [10.062, 7.256, 3.153], [3.789, 5.457, 7.259], [1.229, 10.609, 1.07], [10.347, 6.079, 0.132], [11.167, 3.818, 1.288], [4.268, 5.125, 2.121], [0.774, 10.258, 6.82], [9.452, 7.237, 6.503], [7.04, 0.751, 10.277], [8.492, 8.079, 0.967], [6.881, 2.954, 0.734], [3.024, 10.0, 5.795], [9.713, 4.248, 7.332], [2.649, 8.208, 7.956], [6.465, 4.495, 9.299], [3.381, 0.699, 11.008], [9.672, 11.196, 10.485], [6.746, 6.815, 7.293], [1.345, 1.226, 5.144], [4.659, 2.952, 10.752], [4.012, 10.058, 1.835], [7.854, 0.532, 4.686], [8.436, 2.787, 9.291], [7.379, 7.682, 4.649], [6.754, 0.192, 1.674], [5.223, 6.03, 4.279], [3.205, 4.191, 4.769], [5.952, 0.012, 6.056], [1.213, 5.884, 7.74]], "Si": [[0.554, 2.62, 5.273], [0.254, 2.716, 2.405], [5.312, 9.257, 9.4]], "Ta": [[8.188, 10.87, 9.303], [3.238, 3.799, 6.66], [0.254, 10.61, 10.691], [0.642, 4.919, 11.086], [6.656, 2.709, 9.988], [8.28, 7.879, 7.839], [9.498, 7.608, 10.683], [10.606, 5.83, 7.208], [2.754, 6.516, 8.703], [3.916, 9.518, 4.058], [6.119, 1.858, 2.062], [1.104, 10.531, 4.998], [3.24, 5.823, 3.8], [2.463, 10.121, 7.798], [0.494, 6.908, 4.045], [7.12, 9.823, 4.981], [2.766, 0.438, 1.542], [6.284, 1.77, 5.647]], "Ti": [[5.916, 6.263, 2.251], [4.122, 4.58, 0.236], [1.031, 2.249, 8.815], [9.148, 2.471, 7.662], [6.02, 7.075, 5.587], [5.78, 9.768, 1.533], [6.024, 6.192, 9.784], [8.363, 7.76, 2.803], [3.848, 1.611, 9.401], [9.547, 1.022, 4.194]]}}, "structure_relaxed_by_dft": {"cubic_cell_side_angstrom": 11.189, "positions_angstrom": {"O": [[7.531, 2.662, 6.574], [6.734, 9.513, 8.706], [0.387, 3.926, 9.539], [10.865, 8.774, 11.024], [9.131, 9.065, 9.132], [5.852, 5.845, 0.337], [1.675, 6.428, 10.2], [2.932, 3.125, 8.549], [4.813, 7.684, 9.216], [11.015, 5.691, 5.299], [4.193, 10.294, 8.779], [5.587, 10.226, 3.645], [10.47, 10.797, 4.368], [10.072, 1.804, 2.633], [4.631, 2.613, 6.235], [3.664, 7.81, 3.332], [4.05, 5.457, 9.836], [8.148, 9.542, 3.403], [2.228, 6.62, 5.086], [6.367, 2.455, 3.84], [4.255, 1.691, 2.123], [7.615, 7.112, 9.729], [6.151, 8.056, 2.148], [9.848, 6.708, 8.777], [1.338, 9.95, 9.313], [5.581, 9.511, 10.981], [2.468, 0.849, 8.158], [0.915, 8.707, 4.291], [10.818, 1.747, 7.887], [5.471, 1.811, 8.644], [1.577, 5.991, 2.708], [8.037, 9.315, 6.545], [0.842, 1.284, 10.25], [1.538, 1.829, 2.002], [2.397, 4.279, 0.411], [0.579, 3.415, 3.836], [1.277, 3.4, 6.495], [2.485, 10.781, 3.507], [10.114, 2.229, 5.44], [5.22, 8.675, 5.535], [7.56, 5.942, 2.63], [8.53, 0.557, 7.756], [10.031, 7.272, 3.156], [3.831, 5.456, 7.232], [1.211, 10.576, 1.092], [10.335, 6.075, 0.149], [11.13, 3.796, 1.252], [4.275, 5.091, 2.096], [0.748, 10.215, 6.79], [9.437, 7.189, 6.473], [7.019, 0.746, 10.273], [8.472, 8.1, 0.964], [6.856, 2.995, 0.731], [3.016, 10.006, 5.778], [9.703, 4.225, 7.308], [2.657, 8.203, 7.902], [6.452, 4.47, 9.244], [3.378, 0.668, 10.985], [9.646, 11.18, 10.464], [6.713, 6.797, 7.289], [1.331, 1.236, 5.132], [4.661, 2.887, 10.71], [3.998, 10.023, 1.853], [7.796, 0.516, 4.713], [8.442, 2.784, 9.272], [7.345, 7.666, 4.657], [6.721, 0.238, 1.69], [5.219, 5.978, 4.266], [3.173, 4.161, 4.756], [5.921, 11.168, 6.096], [1.267, 5.865, 7.715]], "Si": [[0.534, 2.629, 5.259], [0.235, 2.716, 2.395], [5.283, 9.25, 9.394]], "Ta": [[8.169, 10.842, 9.272], [3.221, 3.79, 6.668], [0.263, 10.603, 10.671], [0.66, 4.916, 11.051], [6.656, 2.687, 9.965], [8.272, 7.838, 7.815], [9.482, 7.594, 10.652], [10.615, 5.796, 7.19], [2.806, 6.513, 8.683], [3.888, 9.478, 4.039], [6.073, 1.907, 2.067], [1.072, 10.514, 4.97], [3.245, 5.778, 3.781], [2.455, 10.101, 7.757], [0.5, 6.878, 4.013], [7.07, 9.804, 5.01], [2.758, 0.437, 1.565], [6.253, 1.749, 5.662]], "Ti": [[5.916, 6.243, 2.22], [4.128, 4.519, 0.235], [1.043, 2.257, 8.784], [9.129, 2.454, 7.635], [5.983, 7.034, 5.58], [5.785, 9.768, 1.553], [6.021, 6.157, 9.731], [8.328, 7.781, 2.797], [3.854, 1.542, 9.365], [9.472, 1.033, 4.174]]}}, "run_times": ["melt and quench on the learned potential PET-MAD-S 1.6 (with VASP's single points, to correct its pressure), 4 runs (102 atoms): 9,415 to 12,140 s each on 4 vCPUs (AMD EPYC).", "r²SCAN+rVV10 relaxation in VASP, 6 runs (98 to 102 atoms): 712 to 6,259 s each on 16 vCPUs (AMD EPYC).", "r²SCAN response to a field in VASP, 4 runs (98 to 102 atoms): 1,290 to 2,645 s each on 16 vCPUs (AMD EPYC, Intel Xeon).", "r²SCAN response to a field in VASP (again, by damped steps, as the Born charges had missed their sum rule) (102 atoms): 4,615 s on 16 vCPUs (AMD EPYC).", "r²SCAN+rVV10 force constants in VASP, 4 runs (98 to 102 atoms): 625 to 819 s each on 16 vCPUs (AMD EPYC, Intel Xeon).", "r²SCAN+rVV10 elastic constants in VASP, 6 runs (98 to 102 atoms): 1,041 to 2,154 s each on 16 vCPUs (AMD EPYC, Intel Xeon).", "HSE06 levels in VASP, 4 runs (98 to 102 atoms): 269 to 339 s each on 16 vCPUs (AMD EPYC, Intel Xeon).", "r²SCAN optical spectrum in VASP, 4 runs (98 to 102 atoms): 552 to 1,056 s each on 16 vCPUs (AMD EPYC, Intel Xeon).", "melt and quench on the learned potential PET-MAD-S 1.6, 2 runs (98 to 102 atoms): 3,954 to 16,449 s each on 4 vCPUs (AMD EPYC, Intel Xeon)."]}